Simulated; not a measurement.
{"material": "Cu(111) on Si-ended La₂SiO₅(010) (X1 oxyorthosilicate structure)", "family": "metal films on oxides and halides", "design": {"metal": "Cu(111)", "substrate": "La2SiO5(010):Si"}, "interface": "Cu(111) on Si-ended La₂SiO₅(010) (X1 oxyorthosilicate structure)", "metal_structure": "fcc", "model": "A clean film on a clean face, at 0 K. It is strained to a common cell with at least six of its atoms to a layer, and never to a smaller one or a multiple of that, even where the two lattices match, so it usually meets the face at many different sites. The work of adhesion is the work to part them, or twice the metal's surface energy if that is less. The contact angle follows from it by the Young–Dupré equation.", "method": "r²SCAN+rVV10 with PAW at 450 eV, in the DFT code. The learned potential PET-MAD searched for the face's reconstruction and the film's placing, and DFT relaxed the lowest that it found, with the ceramic's lower half held and the film's outer layers rigid. There is no dipole correction. Each material's crystal and surface energy, and an insulator's band edges, were calculated once beforehand, and aren't among this design's timed runs.", "check_against_measurements": {"summary": "The work of adhesion was compared with published wetting, mostly read at second hand (Harding 1970, Ogino 1973, Li 1992, Gladkikh 2015, and others). Nearly all is of liquid drops, whose works were divided by 0.78, the median ratio of the liquids' measured tensions to the calculated surface energies. On 46 pairs, changes were 0.73 J/m² off, against 0.84 for predicting none, but changes of substrate alone were no better than predicting none, and Fe, Co and Ni on silica came out about 1 J/m² too low. So the least change is supported only for a change of metal. A single contact angle, fitted to all pairs, does better, at 0.60. Pairs that reacted in the laboratory were left out, though some are allowed here, such as Ti on MgO. The angle was not scored, and the height and the barrier are unchecked. Three pairs that were found later, on Y₂O₃ and BaTiO₃, were missed by 0.4 to 0.6 J/m², and leave those figures nearly as they are. Only 16 of the listed crystals were compared, so the rest are unchecked, as are films of Sb, Bi and compounds.", "properties": {"work of adhesion": {"bar": "missed, with an error in a change of 0.73 J/m² where at most 0.45 was allowed, and 73% of signs right where 80% were needed", "least_change_taken_as_resolved": "0.8 J/m²"}}, "failed": {"a work of adhesion's change between two substrates": "an error in a change of 0.68 J/m², against a bar of 0.45 and 0.60 for predicting no change"}}, "warnings": ["This face's ending names its highest atoms, or an ionic crystal's highest cation, which needn't make up its whole outer plane."], "work_of_adhesion_J_per_m2": 0.82, "work_to_part_J_per_m2": 0.82, "work_to_part_before_sides_relax_J_per_m2": 1.08, "work_to_part_by_PET_MAD_J_per_m2": 0.5, "given_back_as_sides_relax_J_per_m2": {"film": 0.03, "ceramic": 0.23}, "contact_angle_degrees": 124, "metal_surface_energy_J_per_m2": 1.85, "ceramic_surface_energy_mean_of_both_faces_J_per_m2": 1.41, "first_layer_above_highest_ceramic_atom_angstrom": 1.73, "first_layer_to_nearest_ceramic_atom": {"Cu–La": {"least_angstrom": 3.01, "mean_angstrom": 3.84, "film_atoms": 22, "film_atoms_near_the_least": 4, "near_means_within_angstrom": 0.35}, "Cu–O": {"least_angstrom": 2.04, "mean_angstrom": 2.89, "film_atoms": 22, "film_atoms_near_the_least": 6, "near_means_within_angstrom": 0.35}, "Cu–Si": {"least_angstrom": 2.92, "mean_angstrom": 3.83, "film_atoms": 22, "film_atoms_near_the_least": 5, "near_means_within_angstrom": 0.35}}, "in_the_top_angstrom_of_a_cell_of_the_bare_face": "4 O and 1 Si", "area_angstrom2": 123.8, "film_principal_strains": [0.0556, -0.0288], "angle_as_laid_between_film_shortest_in_plane_bond_and_face_shortest_repeat_degrees": 17.7, "k_mesh": [4, 2, 1], "electron_barrier_with_HSE06_edges_eV": 2.28, "ceramic_HSE06_gap_on_its_mesh_eV": 6.28, "barrier_range_over_the_middle_atoms_eV": 0.73, "barrier_definition": "The bulk's HSE06 conduction edge, lined up on the electrostatic potential at the slab's middle atoms, less the slab's r²SCAN+rVV10 Fermi level. The range is the span of those atoms' line-ups. That span is between single sites of a thin, relaxed slab, and isn't the mean's error. In 173 test designs the innermost atoms alone moved the mean by at most about 0.25 eV.", "bulk_HSE06_and_r2SCAN_edges_seconds_on_16_CPUs": 377, "crystals": ["La₂SiO₅ is indexed in P21/c, with a = 9.288 Å, b = 7.463 Å, c = 7.031 Å, β = 108.5°, as DFT relaxed it. It started from the Materials Project's entry mp-5152, which PET-MAD relaxed first."], "structure_relaxed_by_PET_MAD": {"cell_angstrom": [[7.031, 0.0, 0.0], [1.126, 17.612, 0.0], [0.0, 0.0, 33.277]], "elements": ["La", "La", "O", "O", "O", "O", "La", "La", "O", "O", "O", "O", "La", "La", "O", "O", "O", "O", "La", "La", "Si", "Si", "O", "O", "O", "O", "O", "O", "O", "O", "Si", "Si", "La", "La", "O", "O", "O", "O", "La", "La", "O", "O", "O", "O", "La", "La", "O", "O", "O", "O", "La", "La", "Si", "Si", "O", "O", "O", "O", "O", "O", "O", "O", "Si", "Si", "La", "La", "O", "O", "O", "O", "La", "La", "O", "O", "O", "O", "La", "La", "O", "O", "O", "O", "La", "La", "Si", "Si", "O", "O", "O", "O", "O", "O", "O", "O", "Si", "Si", "La", "La", "O", "O", "O", "O", "La", "La", "O", "O", "O", "O", "La", "La", "O", "O", "O", "O", "La", "La", "Si", "Si", "O", "O", "O", "O", "O", "O", "O", "O", "Si", "Si", "Cu", "Cu", "Cu", "Cu", "Cu", "Cu", "Cu", "Cu", "Cu", "Cu", "Cu", "Cu", "Cu", "Cu", "Cu", "Cu", "Cu", "Cu", "Cu", "Cu", "Cu", "Cu", "Cu", "Cu", "Cu", "Cu", "Cu", "Cu", "Cu", "Cu", "Cu", "Cu", "Cu", "Cu", "Cu", "Cu", "Cu", "Cu", "Cu", "Cu", "Cu", "Cu", "Cu", "Cu", "Cu", "Cu", "Cu", "Cu", "Cu", "Cu", "Cu", "Cu", "Cu", "Cu", "Cu", "Cu", "Cu", "Cu", "Cu", "Cu", "Cu", "Cu", "Cu", "Cu", "Cu", "Cu", "Cu", "Cu", "Cu", "Cu", "Cu", "Cu", "Cu", "Cu", "Cu", "Cu", "Cu", "Cu", "Cu", "Cu", "Cu", "Cu", "Cu", "Cu", "Cu", "Cu", "Cu", "Cu"], "positions_angstrom": [[7.262, 4.058, 5.5], [4.309, 12.864, 5.5], [2.552, 3.244, 5.532], [6.63, 12.05, 5.532], [5.361, 5.214, 5.526], [2.408, 14.02, 5.526], [2.354, 1.111, 5.811], [6.432, 9.917, 5.811], [1.194, 8.275, 6.487], [5.273, 17.081, 6.487], [4.222, 10.434, 5.527], [0.144, 1.628, 5.527], [5.957, 1.136, 7.429], [3.004, 9.942, 7.429], [1.504, 5.578, 7.096], [5.582, 14.384, 7.096], [6.211, 3.433, 7.473], [3.258, 12.239, 7.473], [3.935, 4.529, 7.015], [0.982, 13.335, 7.015], [1.456, 7.134, 7.601], [5.534, 15.94, 7.601], [3.751, 1.999, 7.805], [0.798, 10.805, 7.805], [1.385, 1.006, 8.055], [5.464, 9.812, 8.055], [2.86, 7.541, 8.376], [6.939, 16.347, 8.376], [7.349, 7.122, 8.813], [4.396, 15.928, 8.813], [2.566, 1.809, 8.922], [6.645, 10.615, 8.922], [7.137, 4.657, 9.191], [4.184, 13.463, 9.191], [4.874, 5.478, 9.228], [1.921, 14.284, 9.228], [2.184, 3.332, 9.354], [6.262, 12.138, 9.354], [5.084, 7.829, 9.542], [2.131, 16.635, 9.542], [6.316, 0.836, 10.131], [3.363, 9.642, 10.131], [2.873, 0.88, 10.206], [6.952, 9.686, 10.206], [1.556, 7.848, 10.911], [5.635, 16.654, 10.911], [5.946, 3.371, 11.02], [2.994, 12.177, 11.02], [1.389, 5.478, 11.103], [5.468, 14.284, 11.103], [3.622, 4.504, 10.999], [7.7, 13.31, 10.999], [6.129, 1.794, 11.424], [3.176, 10.6, 11.424], [3.756, 7.014, 11.508], [7.834, 15.82, 11.508], [6.229, 7.628, 11.762], [3.276, 16.434, 11.762], [4.873, 1.211, 12.289], [1.92, 10.017, 12.289], [0.327, 1.808, 12.521], [4.405, 10.614, 12.521], [4.974, 7.032, 12.609], [2.021, 15.838, 12.609], [0.48, 4.337, 12.991], [4.542, 13.139, 12.966], [2.714, 3.416, 12.986], [6.827, 12.203, 12.984], [5.182, 5.483, 13.066], [2.201, 14.294, 13.074], [2.541, 1.02, 13.07], [6.63, 9.839, 13.054], [1.082, 7.939, 13.921], [5.214, 16.711, 13.915], [4.656, 7.983, 13.86], [1.781, 16.821, 13.859], [6.056, 1.067, 14.698], [3.102, 9.99, 14.7], [1.838, 5.529, 14.857], [5.847, 14.22, 14.795], [6.307, 3.475, 14.874], [3.292, 12.328, 14.786], [4.01, 4.206, 14.849], [1.017, 13.023, 14.885], [1.488, 7.089, 15.217], [5.589, 15.786, 15.175], [3.834, 1.758, 15.255], [0.894, 10.546, 15.436], [1.363, 1.263, 15.417], [5.471, 10.073, 15.272], [2.656, 7.872, 16.065], [6.861, 16.439, 15.962], [7.327, 6.943, 16.352], [4.428, 15.694, 16.334], [2.605, 1.748, 16.323], [6.576, 10.536, 16.352], [7.361, 4.542, 16.895], [4.369, 13.261, 16.924], [4.894, 5.332, 16.772], [1.967, 14.05, 16.838], [2.557, 3.254, 16.914], [6.529, 12.02, 16.98], [5.064, 7.555, 16.197], [2.202, 16.332, 16.264], [6.075, 1.206, 17.279], [3.561, 10.744, 17.166], [2.71, 0.611, 17.524], [6.429, 9.395, 17.554], [1.76, 7.945, 18.515], [6.07, 16.751, 18.423], [6.045, 3.513, 18.6], [3.35, 12.582, 19.015], [1.925, 5.687, 18.305], [6.147, 14.485, 18.324], [3.795, 4.555, 18.739], [7.872, 13.188, 18.774], [6.364, 1.934, 18.697], [3.354, 10.978, 18.748], [4.365, 7.938, 18.443], [1.789, 16.808, 18.512], [6.672, 8.344, 19.818], [3.984, 17.503, 19.952], [5.5, 1.132, 19.812], [1.976, 10.336, 19.305], [0.962, 1.777, 19.112], [4.73, 10.318, 19.491], [5.501, 8.984, 18.933], [1.732, 0.344, 18.905], [6.709, 9.145, 21.699], [8.7, 10.742, 21.452], [8.184, 13.171, 21.752], [7.674, 15.545, 21.624], [7.202, 17.961, 21.613], [11.242, 9.981, 21.681], [10.688, 12.42, 21.593], [10.159, 14.755, 21.71], [9.688, 17.142, 21.689], [9.225, 19.616, 21.674], [8.742, 21.993, 21.685], [7.144, 6.743, 21.649], [6.236, 11.599, 21.69], [12.742, 13.965, 21.641], [12.219, 16.317, 21.71], [11.684, 18.776, 21.642], [11.242, 21.198, 21.695], [10.761, 23.571, 21.587], [9.243, 8.333, 21.75], [6.676, 20.402, 21.648], [13.24, 22.778, 21.676], [11.611, 7.522, 21.694], [6.066, 7.778, 23.69], [8.108, 9.391, 23.678], [7.638, 11.754, 23.681], [7.102, 14.18, 23.724], [6.628, 16.599, 23.669], [10.632, 8.61, 23.718], [10.089, 10.987, 23.614], [9.641, 13.378, 23.715], [9.114, 15.789, 23.689], [8.62, 18.183, 23.655], [8.143, 20.584, 23.677], [7.668, 23.001, 23.686], [12.646, 10.178, 23.687], [12.11, 12.569, 23.661], [11.64, 14.976, 23.696], [11.148, 17.384, 23.704], [10.662, 19.776, 23.682], [10.176, 22.194, 23.701], [8.557, 6.976, 23.694], [13.149, 18.982, 23.665], [12.693, 21.383, 23.704], [12.18, 23.791, 23.703], [5.478, 6.39, 25.721], [7.498, 7.992, 25.721], [7.013, 10.393, 25.721], [6.527, 12.795, 25.721], [6.041, 15.196, 25.721], [10.004, 7.191, 25.721], [9.518, 9.593, 25.721], [9.033, 11.994, 25.721], [8.547, 14.396, 25.721], [8.061, 16.798, 25.721], [7.576, 19.199, 25.721], [7.09, 21.601, 25.721], [12.024, 8.792, 25.721], [11.538, 11.194, 25.721], [11.053, 13.595, 25.721], [10.567, 15.997, 25.721], [10.081, 18.399, 25.721], [9.596, 20.8, 25.721], [9.11, 23.202, 25.721], [12.587, 17.598, 25.721], [12.101, 20.0, 25.721], [11.616, 22.401, 25.721], [6.501, 9.059, 27.777], [8.521, 10.66, 27.777], [8.036, 13.062, 27.777], [7.55, 15.463, 27.777], [7.064, 17.865, 27.777], [11.027, 9.859, 27.777], [10.541, 12.261, 27.777], [10.056, 14.663, 27.777], [9.57, 17.064, 27.777], [9.084, 19.466, 27.777], [8.599, 21.868, 27.777], [6.987, 6.657, 27.777], [6.016, 11.46, 27.777], [12.561, 13.862, 27.777], [12.076, 16.264, 27.777], [11.59, 18.665, 27.777], [11.104, 21.067, 27.777], [10.619, 23.469, 27.777], [9.007, 8.258, 27.777], [6.579, 20.266, 27.777], [13.124, 22.668, 27.777], [11.513, 7.458, 27.777]]}, "structure_relaxed_by_DFT": {"cell_angstrom": [[7.031, 0.0, 0.0], [1.126, 17.612, 0.0], [0.0, 0.0, 33.277]], "elements": ["La", "La", "O", "O", "O", "O", "La", "La", "O", "O", "O", "O", "La", "La", "O", "O", "O", "O", "La", "La", "Si", "Si", "O", "O", "O", "O", "O", "O", "O", "O", "Si", "Si", "La", "La", "O", "O", "O", "O", "La", "La", "O", "O", "O", "O", "La", "La", "O", "O", "O", "O", "La", "La", "Si", "Si", "O", "O", "O", "O", "O", "O", "O", "O", "Si", "Si", "La", "La", "O", "O", "O", "O", "La", "La", "O", "O", "O", "O", "La", "La", "O", "O", "O", "O", "La", "La", "Si", "Si", "O", "O", "O", "O", "O", "O", "O", "O", "Si", "Si", "La", "La", "O", "O", "O", "O", "La", "La", "O", "O", "O", "O", "La", "La", "O", "O", "O", "O", "La", "La", "Si", "Si", "O", "O", "O", "O", "O", "O", "O", "O", "Si", "Si", "Cu", "Cu", "Cu", "Cu", "Cu", "Cu", "Cu", "Cu", "Cu", "Cu", "Cu", "Cu", "Cu", "Cu", "Cu", "Cu", "Cu", "Cu", "Cu", "Cu", "Cu", "Cu", "Cu", "Cu", "Cu", "Cu", "Cu", "Cu", "Cu", "Cu", "Cu", "Cu", "Cu", "Cu", "Cu", "Cu", "Cu", "Cu", "Cu", "Cu", "Cu", "Cu", "Cu", "Cu", "Cu", "Cu", "Cu", "Cu", "Cu", "Cu", "Cu", "Cu", "Cu", "Cu", "Cu", "Cu", "Cu", "Cu", "Cu", "Cu", "Cu", "Cu", "Cu", "Cu", "Cu", "Cu", "Cu", "Cu", "Cu", "Cu", "Cu", "Cu", "Cu", "Cu", "Cu", "Cu", "Cu", "Cu", "Cu", "Cu", "Cu", "Cu", "Cu", "Cu", "Cu", "Cu", "Cu", "Cu"], "positions_angstrom": [[7.262, 4.058, 5.5], [4.309, 12.864, 5.5], [2.552, 3.244, 5.532], [6.63, 12.05, 5.532], [5.361, 5.214, 5.526], [2.408, 14.02, 5.526], [2.354, 1.111, 5.811], [6.432, 9.917, 5.811], [1.194, 8.275, 6.487], [5.273, 17.081, 6.487], [4.222, 10.434, 5.527], [0.144, 1.628, 5.527], [5.957, 1.136, 7.429], [3.004, 9.942, 7.429], [1.504, 5.578, 7.096], [5.582, 14.384, 7.096], [6.211, 3.433, 7.473], [3.258, 12.239, 7.473], [3.935, 4.529, 7.015], [0.982, 13.335, 7.015], [1.456, 7.134, 7.601], [5.534, 15.94, 7.601], [3.751, 1.999, 7.805], [0.798, 10.805, 7.805], [1.385, 1.006, 8.055], [5.464, 9.812, 8.055], [2.86, 7.541, 8.376], [6.939, 16.347, 8.376], [7.349, 7.122, 8.813], [4.396, 15.928, 8.813], [2.566, 1.809, 8.922], [6.645, 10.615, 8.922], [7.137, 4.657, 9.191], [4.184, 13.463, 9.191], [4.874, 5.478, 9.228], [1.921, 14.284, 9.228], [2.184, 3.332, 9.354], [6.262, 12.138, 9.354], [5.084, 7.829, 9.542], [2.131, 16.635, 9.542], [6.316, 0.836, 10.131], [3.363, 9.642, 10.131], [2.873, 0.88, 10.206], [6.952, 9.686, 10.206], [1.556, 7.848, 10.911], [5.635, 16.654, 10.911], [5.946, 3.371, 11.02], [2.994, 12.177, 11.02], [1.389, 5.478, 11.103], [5.468, 14.284, 11.103], [3.622, 4.504, 10.999], [7.7, 13.31, 10.999], [6.129, 1.794, 11.424], [3.176, 10.6, 11.424], [3.756, 7.014, 11.508], [7.834, 15.82, 11.508], [6.229, 7.628, 11.762], [3.276, 16.434, 11.762], [4.873, 1.211, 12.289], [1.92, 10.017, 12.289], [0.327, 1.808, 12.521], [4.405, 10.614, 12.521], [4.974, 7.032, 12.609], [2.021, 15.838, 12.609], [0.475, 4.329, 12.986], [4.534, 13.126, 12.952], [2.722, 3.42, 12.961], [6.826, 12.202, 12.951], [5.182, 5.483, 13.073], [2.198, 14.29, 13.071], [2.538, 1.018, 13.074], [6.628, 9.829, 13.056], [1.12, 7.92, 13.852], [5.237, 16.705, 13.852], [4.679, 7.998, 13.856], [1.8, 16.828, 13.86], [6.047, 1.061, 14.684], [3.097, 9.974, 14.679], [1.838, 5.497, 14.822], [5.845, 14.204, 14.752], [6.305, 3.485, 14.879], [3.292, 12.331, 14.78], [4.005, 4.204, 14.857], [1.012, 13.016, 14.871], [1.489, 7.067, 15.16], [5.588, 15.777, 15.119], [3.82, 1.758, 15.233], [0.886, 10.536, 15.394], [1.35, 1.269, 15.398], [5.464, 10.071, 15.247], [2.656, 7.847, 16.017], [6.856, 16.425, 15.916], [7.311, 6.926, 16.273], [4.417, 15.691, 16.269], [2.593, 1.748, 16.308], [6.575, 10.531, 16.322], [7.35, 4.541, 16.898], [4.364, 13.269, 16.886], [4.906, 5.346, 16.76], [1.976, 14.06, 16.793], [2.541, 3.253, 16.902], [6.524, 12.019, 16.942], [5.07, 7.566, 16.186], [2.194, 16.336, 16.252], [6.042, 1.164, 17.231], [3.546, 10.688, 17.121], [2.704, 0.594, 17.495], [6.454, 9.389, 17.524], [1.749, 7.988, 18.468], [6.02, 16.756, 18.374], [6.001, 3.471, 18.56], [3.335, 12.565, 18.935], [1.904, 5.71, 18.286], [6.145, 14.49, 18.274], [3.79, 4.597, 18.732], [7.879, 13.198, 18.749], [6.342, 1.896, 18.647], [3.364, 10.96, 18.7], [4.368, 7.961, 18.424], [1.785, 16.791, 18.498], [6.687, 8.358, 19.782], [3.967, 17.524, 19.931], [5.511, 1.072, 19.765], [2.014, 10.298, 19.3], [0.94, 1.775, 19.032], [4.764, 10.356, 19.436], [5.512, 9.003, 18.908], [1.716, 0.343, 18.876], [6.709, 9.135, 21.671], [8.708, 10.741, 21.478], [8.195, 13.159, 21.739], [7.693, 15.532, 21.63], [7.211, 17.947, 21.585], [11.231, 9.955, 21.686], [10.711, 12.398, 21.621], [10.188, 14.742, 21.686], [9.698, 17.126, 21.67], [9.238, 19.609, 21.681], [8.751, 21.977, 21.648], [7.154, 6.724, 21.652], [6.233, 11.583, 21.685], [12.746, 13.954, 21.621], [12.252, 16.31, 21.707], [11.69, 18.78, 21.61], [11.256, 21.188, 21.701], [10.757, 23.559, 21.617], [9.237, 8.322, 21.737], [6.696, 20.395, 21.655], [13.259, 22.766, 21.687], [11.607, 7.507, 21.675], [6.06, 7.765, 23.664], [8.102, 9.377, 23.655], [7.64, 11.751, 23.669], [7.107, 14.175, 23.708], [6.642, 16.592, 23.66], [10.628, 8.592, 23.702], [10.093, 10.976, 23.618], [9.64, 13.373, 23.697], [9.13, 15.778, 23.672], [8.631, 18.179, 23.638], [8.147, 20.579, 23.668], [7.678, 22.987, 23.674], [12.649, 10.168, 23.668], [12.124, 12.566, 23.658], [11.645, 14.967, 23.674], [11.158, 17.375, 23.672], [10.675, 19.767, 23.673], [10.174, 22.185, 23.687], [8.56, 6.968, 23.683], [13.15, 18.97, 23.637], [12.695, 21.374, 23.699], [12.187, 23.776, 23.697], [5.468, 6.39, 25.696], [7.488, 7.991, 25.696], [7.002, 10.392, 25.696], [6.516, 12.794, 25.696], [6.031, 15.196, 25.696], [9.993, 7.19, 25.696], [9.508, 9.592, 25.696], [9.022, 11.993, 25.696], [8.536, 14.395, 25.696], [8.051, 16.797, 25.696], [7.565, 19.198, 25.696], [7.079, 21.6, 25.696], [12.013, 8.791, 25.696], [11.528, 11.193, 25.696], [11.042, 13.594, 25.696], [10.556, 15.996, 25.696], [10.071, 18.398, 25.696], [9.585, 20.799, 25.696], [9.099, 23.201, 25.696], [12.576, 17.597, 25.696], [12.091, 19.999, 25.696], [11.605, 22.4, 25.696], [6.491, 9.058, 27.751], [8.511, 10.659, 27.751], [8.025, 13.061, 27.751], [7.539, 15.462, 27.751], [7.054, 17.864, 27.751], [11.016, 9.858, 27.751], [10.531, 12.26, 27.751], [10.045, 14.662, 27.751], [9.559, 17.063, 27.751], [9.074, 19.465, 27.751], [8.588, 21.867, 27.751], [6.976, 6.656, 27.751], [6.005, 11.46, 27.751], [12.551, 13.861, 27.751], [12.065, 16.263, 27.751], [11.579, 18.664, 27.751], [11.094, 21.066, 27.751], [10.608, 23.468, 27.751], [8.996, 8.257, 27.751], [6.568, 20.266, 27.751], [13.114, 22.667, 27.751], [11.502, 7.457, 27.751]]}, "run_times": ["search of a film's placings with PET-MAD (216 atoms): 260 s on 16 vCPUs (AMD EPYC).", "r²SCAN+rVV10 relaxation of a slab (216 atoms): 689 s on 60 vCPUs (AMD EPYC).", "r²SCAN+rVV10 relaxation of a slab, 4 runs (88 to 128 atoms): 84 to 1,447 s each on 16 vCPUs (AMD EPYC, Intel Xeon).", "r²SCAN+rVV10 levels of a slab (216 atoms): 188 s on 60 vCPUs (AMD EPYC)."]}